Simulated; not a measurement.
{"formula": "In6WO12", "space_group": "R-3", "property": "point defect", "of": {"defect": "N on O's site", "site": ["O", "18f", 0.0167, 0.1766, 0.8813]}, "method": {"name": "r²SCAN supercell at one k-point, searched from several starting structures in PBEsol, relaxed in VASP, given its energies by single points in our DFT code, corrected for its size, and set against HSE06's band edges, with VASP's changes of energy in a larger supercell of 152 atoms", "program": "VASP 6.6.1 for the supercells' structures, with our DFT code for their energies, our DFT code for the band edges and the permittivity, and pydefect 0.10.1 for the correction", "known_error": "Twenty-four acceptors' levels were 0.26 eV from measured ones on average, and mostly too deep; formation energies were 0.5 eV off for Schottky and Frenkel pairs, nearly all in halides, and a like calculation of neutral oxygen vacancies was 0.8 eV off; those tests had no larger supercell, with which 21 acceptors' error fell from 0.22 to 0.16 eV. All those tests but the oxygen vacancies' had VASP's energies for the supercells, and not our DFT code's. The cells weren't relaxed again in our DFT code, which would usually change the energies only slightly. A capture's relaxation and emission peak are more sensitive to that."}, "notes": ["The remaining notes are on the crystal's structure and ground state.", "The gap in r²SCAN is typically 20 to 30% too narrow, by our tests."], "caution": "Some of these results are doubtful; see the notes after them.", "values": {"host_band_gap_eV": 3.7, "stable_charges": null, "transition_levels": [{"charges": "+3/+2", "above_valence_band_eV": 1.53, "below_conduction_band_eV": 2.17}, {"charges": "+2/+1", "above_valence_band_eV": null, "below_conduction_band_eV": null}, {"charges": "+1/-1", "above_valence_band_eV": null, "below_conduction_band_eV": null}], "formation_energy_with_fermi_level_at_valence_band_top_eV": {"+3": -2.19, "+2": -0.66, "+1": null, "0": 3.56, "-1": 5.32}, "formation_energy_with_fermi_level_in_mid_gap_eV": null, "growth_for_these_energies": {"favours_the_defect": "most", "chemical_potentials_from_elements_at_0_K_eV": {"N": -1.03, "O": -2.36}, "in_equilibrium_with": ["the phases into which the crystal would decompose, in its place", "N₂ gas at 1000 K and 1 bar", "solid In₂O₃ from the Materials Project", "solid In₂WO₆ (structure by analogy)", "solid W₉O₂₆ (structure by analogy)"]}, "unpaired_electrons": {"+3": 2, "+2": 1, "+1": 0, "-1": 0}, "capture_of_a_carrier": {"charge_before": 0, "captures": "electron", "zero_phonon_line_eV": 1.94, "relaxation_energy_eV": 1.49, "mean_phonon_energy_meV": 50, "huang_rhys_factor": 29.8, "classical_barrier_to_nonradiative_capture_eV": 0.03, "emission_peak_if_radiative_eV": null, "emission_width_at_300_K_eV": null}}, "structure": {"cell": {"a": 9.517, "c": 8.951}, "sites": [["In", "18f", 0.0331, 0.2492, 0.6442], ["W", "3a", 0, 0, 0], ["O", "18f", 0.0167, 0.1766, 0.8813], ["O", "18f", 0.0193, 0.2186, 0.3945]], "relaxed_in": "r²SCAN", "starting_structure": "a measured one from the Crystallography Open Database"}, "ground_state": {"method": "r²SCAN", "program": "our DFT code", "energy_above_hull_meV_per_atom": 7, "magnetic_order": "none"}, "notes_on_the_results": {"notes": ["Charges from +3 to −1 were calculated, in a supercell of 76 atoms whose images lie 9.5 Å apart. There, at one mean-value k-point, away from Γ, VASP relaxed 79 defect structures with PBEsol, and then, with r²SCAN, the best at each charge that the defect held. A relaxation stops, often at its first step in the second functional, once it is predicted to gain under 4 meV more in the first or 8 meV in the second, and that gain is counted. One that runs out of steps may have up to 50 meV left. The size correction (after Kumagai and Oba) uses a static permittivity of 18 to 45 by axis. Each of two sites of O had its own search through the charges. The numbers here are for the site O1, on which the defect costs least in r²SCAN, to within 0.05 eV, at a charge of +2.", "Aligned by the mean electrostatic potential, HSE06's valence-band top lies 0.75 eV below r²SCAN's, and its conduction-band bottom 0.24 eV above r²SCAN's, whose gap is 2.71 eV with the supercell's settings. These values leave out spin–orbit coupling, which hardly changes the ground state's gap. Unless it is said below, a deep level stays put while those edges move, so its depth changes by that edge's shift.", "The formation energies and levels are from single points in our DFT code with r²SCAN, at the same k-point, on the structures that VASP relaxed: the perfect cell's and the defect's at charges of +3, +2, +1, 0 and −1. The elements' energies are our DFT code's too, as the chemical potentials are. The structures, the spins, the orbitals that decide which states count, the changes in the larger supercell and the relaxation that follows a capture are VASP's. So are r²SCAN's own gap and band edges above. Any other structure's energy is VASP's, plus the two codes' difference at the nearest of those charges.", "With r²SCAN, VASP also relaxed the states that are stable or nearly so in a larger supercell, of 152 atoms whose images lie 12.5 Å apart, and corrected them likewise. That changed their energies by +0.52 eV at +3, +0.08 eV at +2, +0.06 eV at +1, 0.00 eV at 0 and +0.05 eV at −1. The results include those changes, while the structures, the relaxation that follows a capture and any other state's energy are the first cell's. Counting from the valence-band top, the first cell alone gave (+3/+2) at 1.97 eV; (+2/−1) at 2.00 eV. Not all of that is settled. A still larger cell might move (+3/+2) and the formation energy by up to as much again, either way.", "At a charge of −1, it has 1 W at 1.80 Å and 2 In at 2.18 to 2.31 Å, where O had 1 W at 1.93 Å and 2 In at 2.21 to 2.29 Å. At a charge of +2, with one unpaired electron and 79% of the atoms' spin on one N and one O, it has 1 O at 1.34 Å, 1 W at 2.00 Å and 1 In at 2.36 Å, where O had 1 W at 1.93 Å and 2 In at 2.21 to 2.29 Å (of which 1 In is now 2.86 Å away), and lies 0.9 Å off the site, and one O atom has moved 0.7 Å towards the defect's site. At a charge of +3, with two unpaired electrons and 83% of the atoms' spin on one N and one O, it has 1 O at 1.28 Å and 1 In at 2.27 Å, where O had 1 W at 1.93 Å and 2 In at 2.21 to 2.29 Å (of which 1 In is now 3.00 Å away and 1 W is now 3.48 Å away), and lies 1.6 Å off the site.", "These energies put the crystal 7 meV per atom above its competing phases of other formulas, which is within the functional's error, so it is taken as level with them, which narrows the chemical potentials' range or fixes them.", "At a charge of 0 the defect can capture an electron from the conduction-band bottom, which frees 1.94 eV. The atoms then move, by 3.7 amu^½ Å in mass-weighted distance, and give 1.49 eV to phonons, so the emission peaks at 0.45 eV. Of that relaxation, 0.36 eV is the correction for the cell's size, mostly for the ions' polarisation beyond it. The motion and its forces are only those within the cell. By the forces that set off that motion, the phonons' mean energy is 50 meV, and so the Huang–Rhys factor is 30. That makes the band 0.64 eV wide at half its height in the cold, and 0.74 eV at 300 K. The two states' parabolas cross 0.03 eV up, which is the classical barrier to capture without light. Any error in HSE06's gap passes into these energies. This capture is at the level (0/−1), 1.76 eV above the valence-band top and 1.94 eV below the conduction-band bottom. That isn't among the levels above, since the state at a charge of 0 misses being stable by 0.23 eV where it comes nearest. In that state, with one unpaired electron and 63% of the atoms' spin on one N, it has 1 W at 1.98 Å and 2 In at 2.22 to 2.29 Å, where O had 1 W at 1.93 Å and 2 In at 2.21 to 2.29 Å. Stiff modes rule the phonons' mean energy, so the Huang–Rhys factor is a lower bound. By these energies so much of what the capture frees goes to phonons that it would hardly give light, so its peak and width are only for information. In our tests in GaN, this method's emission peaks were 0.15 to 0.9 eV too low.", "The levels on the other site are only for information, and are from r²SCAN's energies in the first supercell, counted from HSE06's valence-band top. On O2 it costs 0.21 eV more in mid-gap, and has (+3/+2) at 1.68 eV; (+2/−1) at 2.08 eV.", "The closed shell at a charge of +1 came out unstable beside a stable open one, from whose structure it wasn't started. So a lower form or spin of it may have been missed, and its energy and levels aren't settled. That charge may be the lowest in mid-gap, so the energy there isn't settled.", "These numbers aren't settled, and are only for information. The charges that came out stable are +3, +2 and −1. With the Fermi level at the valence-band top, the formation energy came out at 1.56 eV at a charge of +1. Counted from the valence-band top, the runs put the level (+2/−1) at 1.99 eV. In mid-gap the formation energy came out at 3.04 eV.", "N₂ and O₂ are taken as no richer than at 1000 K and 1 bar, and all else is at 0 K. With the Fermi level less than 0.73 eV above the valence-band top its energy is below zero, so it would form until it had pushed the Fermi level back.", "Its structure at a charge of +1 isn't described here, and may differ by bonds that are broken or made. No charge more positive than +3 was calculated, though it may reach one, so a level may be missing, and the formation energy too high. Each charge's spin was chosen at a k-point that splits degenerate levels, and in PBEsol unless another came close there, so a higher one may be the true one. Only the nearest neighbours are listed, so longer bonds may be left out. An element's sites are numbered in the order in which the structure lists them. In such a compound of W, HSE06's gap may be too wide as well as too narrow, and the levels' depths err with it. The edges' error also passes into the formation energies of charged states, and of those with a shallow or localised carrier."]}, "run_times": {"this_property": ["Our DFT code, r²SCAN single point, 7 runs: from 5 s (19 atoms, 54 k-points) to 1.9 min (76 atoms, 1 k-point, spin-polarised, charged cell) on 4 vCPUs (Intel Xeon), summing to 7.8 min.", "Our DFT code, HSE06 single point with band energies (19 atoms, 54 k-points, bands at 2 k-points): 58 s on 16 vCPUs (AMD EPYC).", "Our DFT code, r²SCAN single point with band energies (19 atoms, 100 k-points, bands at 4 k-points): 14 s on 4 vCPUs (Intel Xeon Platinum 8488C).", "Our DFT code, r²SCAN DFPT Γ-point phonons, permittivity and Born charges with their ground state (19 atoms, 81 k-points, further k-points of its own for the field's response): 52 s on 16 vCPUs (AMD EPYC).", "pydefect, finite-size charge corrections, 87 runs: 2 to 4 s each on 4 vCPUs, summing to 3.5 min.", "Its runs, timed or not, include those on the perfect crystal, and any on an element, but not those behind its hull of competing phases."]}}